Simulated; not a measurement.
{"formula": "La7C3I10", "space_group": "P-1", "property": "band gap", "method": {"name": "HSE06, without phonons or spin–orbit coupling", "program": "dft", "known_error": "In our tests HSE06 left no gap in two magnets that are measured to have one of about 1 eV or more."}, "notes": ["The calculation keeps the crystal's symmetry, so it could miss a gap that needs orbitals or charges to order, or atoms to pair.", "The remaining notes are on the crystal's structure and ground state.", "Without a U, r²SCAN+rVV10 can turn an insulating oxide or halide with moments into a metal.", "r²SCAN+rVV10 can give a metal moments that are too large, or that the real one lacks, and can choose the wrong order."], "values": {"band_gap_eV": 0.0}, "structure": {"cell": {"a": 9.773, "b": 11.782, "c": 14.041, "alpha": 79.46, "beta": 71.25, "gamma": 65.85}, "sites": [["La", "2i", 0.038, 0.2927, 0.3097], ["La", "2i", 0.1202, 0.5753, 0.3606], ["La", "2i", 0.2448, 0.4515, 0.0789], ["La", "2i", 0.3292, 0.746, 0.1009], ["La", "2i", 0.3681, 0.2211, 0.4161], ["La", "2i", 0.4487, 0.6154, 0.8238], ["La", "2i", 0.4572, 0.0776, 0.1639], ["C", "2i", 0.2542, 0.3877, 0.2775], ["C", "2i", 0.3319, 0.2734, 0.2317], ["C", "2i", 0.4613, 0.5572, 0.0227], ["I", "2i", 0.0054, 0.2769, 0.8307], ["I", "2i", 0.0654, 0.149, 0.5237], ["I", "2i", 0.1047, 0.5787, 0.8784], ["I", "2i", 0.1446, 0.0215, 0.2246], ["I", "2i", 0.2102, 0.8949, 0.907], ["I", "2i", 0.221, 0.4524, 0.5702], ["I", "2i", 0.3093, 0.7497, 0.6225], ["I", "2i", 0.351, 0.1969, 0.957], ["I", "2i", 0.4324, 0.6336, 0.3057], ["I", "2i", 0.4538, 0.0707, 0.6372]], "relaxed_in": "r²SCAN+rVV10", "starting_structure": "a calculated one from the Materials Project"}, "ground_state": {"method": "r²SCAN+rVV10", "program": "dft", "energy_above_hull_meV_per_atom": 0, "band_gap_eV": 0.0, "band_gap_with_spin_orbit_eV": 0.0, "magnetic_order": "ferromagnetic", "kind_of_order_is_decided_in_this_method": false}, "notes_on_the_results": {"notes": ["It isn't counted as a half-metal in HSE06: the majority spin has a gap of 0.05 eV, but the Fermi level lies at or beyond its upper edge."]}, "run_times": {"this_property": ["HSE06 single point with band energies (40 atoms, 4 k-points, bands at 3 k-points, spin-polarised): 4.6 min on 32 vCPUs (Intel Xeon)."]}}